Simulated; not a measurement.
{"formula": "K2Ag3F8", "space_group": "P4/mmm", "property": "plasma frequency and Fermi velocity", "method": {"name": "r²SCAN", "program": "The DFT code and BoltzTraP2 26.3.1", "known_error": "In our tests on 28 metals, its plasma frequencies missed the measured ones by 13% in the median and were mostly too high, most of all in the magnets Fe and FeSn, at 1.7 and 2.6 times the measured."}, "notes": ["BoltzTraP2 interpolated the bands from 918 irreducible k-points. The sums over the Fermi surface are at 300 K, without spin–orbit coupling. The plasma frequency is Drude's, unscreened. All electrons are taken to have one mean free path λ, which isn't calculated. Correlations that make electrons heavier are left out.", "These are the figures of the magnetic order that is given, and can change much with that order.", "The remaining notes are on the crystal's structure and ground state.", "Without a U, r²SCAN can turn an insulating oxide or halide with moments into a metal.", "r²SCAN can give a metal moments that are too large, or that the real one lacks, and can choose the wrong order."], "caution": "The crystal's structure or ground state is in some doubt; see the notes after the results.", "values": {"plasma_frequency_eV": 2.53, "rms_fermi_velocity_1e5_m_per_s": 3.96, "resistivity_times_mean_free_path_1e-16_ohm_m2": 32.8, "lowest_plasma_frequency_eV": 1.05, "highest_plasma_frequency_eV": 3.0, "resistivity_times_mean_free_path_along_best_axis_1e-16_ohm_m2": 24.0, "resistivity_times_mean_free_path_along_worst_axis_1e-16_ohm_m2": 125}, "structure": {"cell": {"a": 4.23, "c": 11.621}, "sites": [["K", "2g", 0, 0, 0.1988], ["Ag", "1c", 0.5, 0.5, 0], ["Ag", "2h", 0.5, 0.5, 0.3778], ["F", "2f", 0, 0.5, 0], ["F", "2h", 0.5, 0.5, 0.1792], ["F", "4i", 0, 0.5, 0.3627]], "relaxed_in": "r²SCAN", "starting_structure": "a calculated one from the Alexandria database"}, "ground_state": {"method": "r²SCAN", "program": "dft", "energy_above_hull_meV_per_atom": 25, "magnetic_order": "antiferromagnetic", "kind_of_order_is_decided_in_this_method": false}, "notes_on_the_results": {"notes": ["The plasma frequency is 3.00 eV in the ab plane and 1.05 along c, with a root mean square of 2.53. On their own k-mesh, these sums have 0.25 states per eV and atom at the Fermi level.", "The resistivity times λ is 24.0 × 10⁻¹⁶ Ω m² in the ab plane and 125 along c, with a harmonic mean of 32.8.", "The remaining notes are on the crystal's structure and ground state.", "The magnetic order is undecided, since the lowest states are too close to rank with confidence."]}, "run_times": {"this_property": ["r²SCAN single point with band energies, 16 runs (26 atoms, 243 k-points, spin-polarised): from 24 s (bands at 60 k-points) to 2.6 min (bands at 160 k-points) on 16 vCPUs, summing to 22 min.", "BoltzTraP2, band interpolation and Boltzmann transport, 5 runs (26 atoms, 12 bands): from 3 s (30 irreducible k-points) to 9 s (918 irreducible k-points) on 4 vCPUs (Intel Xeon), summing to 24 s.", "Together these used 5.9 vCPU-hours."]}}